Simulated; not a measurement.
{"formula": "Tl2Te3", "space_group": "Cc", "property": "the band gap in LAK, TASK, mTASK or HLE17, semilocal stand-ins for a hybrid", "method": {"name": "a meta-GGA made for gaps, starting from the crystal as relaxed in r²SCAN+rVV10", "program": "VASP 6.6.1", "settings": {"functional": "mTASK"}, "run_in": "mTASK", "in_general": "Each meta-GGA is self-consistent on the ground state's structure and magnetic order, without spin–orbit coupling. In our tests against measured gaps, mean errors for s–p semiconductors and wide-gap insulators were: TASK +0.1 and −0.5 eV, mTASK +0.4 and +0.5, LAK −0.2 and −2.4, HLE17 −0.3 and −1.7, and r²SCAN −0.6 and −2.5. All were low for oxides with empty d shells, and TASK averaged −0.7 in oxides and fluorides. VASP gives the levels, and our own scripts find the band edges. Any check in GPAW calls Libxc through a wrapper of our own for LAK and HLE17, and makes some of its PAW files afresh.", "caveats": ["With Tl, Pb or Bi, mTASK's gaps lay 1.0 eV over the measured ones on average in our six tests, partly for want of spin–orbit coupling."]}, "notes": ["With Tl, Pb or Bi, mTASK's gaps lay 1.0 eV over the measured ones on average in our six tests, partly for want of spin–orbit coupling."], "values": {"band_gap_in_mTASK_in_eV": 0.86, "excess_of_the_least_direct_gap_over_the_band_gap_in_mTASK_in_eV": 0.4}, "structure": {"cell": {"a": 12.005, "b": 6.732, "c": 10.298, "beta": 123}, "sites": [["Tl", "4a", 0, 0.0127, 0], ["Tl", "4a", 0.0747, 0.4112, 0.7403], ["Te", "4a", 0.266, 0.2326, 0.5206], ["Te", "4a", 0.2852, 0.3537, 0.1375], ["Te", "4a", 0.3308, 0.0511, 0.8013]], "relaxed_in": "r²SCAN+rVV10", "starting_structure": "a calculated one from the Materials Project"}, "notes_on_the_results": {"notes": ["Band gap in mTASK, by VASP, on the structure that r²SCAN+rVV10 gave: 0.86 eV, indirect, from a point near k = (0.42, 0, −0.58) to a point near k = (0, 0.43, 0). The least direct gap is 1.26 eV, at a point near k = (0.16, 0.53, −0.02). Here k is in the reciprocal axes of the conventional cell.", "Band gap in r²SCAN+rVV10 itself, by our DFT code in the ground state: 0.51 eV, indirect, from a point near k = (0.42, 0, −0.56) to a point near k = (0, 0.44, 0)."]}, "run_times": {"this_calculation": ["VASP, mTASK ground state and band-edge search (10 atoms, 60 k-points): 7.6 min on 16 vCPUs (AMD EPYC)."]}}